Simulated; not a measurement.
{"material": "amorphous Zr₁O₁.₇₁N₀.₁₉ on 4H-SiC", "family": "amorphous insulators on GaN and silicon carbide", "design": {"channel": "4H-SiC", "host": "Zr", "guest": null, "share": 0.4, "nitrogen": 0.1}, "what": "one cell of amorphous Zr₁O₁.₇₁N₀.₁₉", "formula": "Zr34N6O59", "method": "Quenched from the melt with the learned potential PET-MAD, which also gave the vibrations, and relaxed with its cell in r²SCAN (our DFT code). The gap with vibrations is from one snapshot, so its difference from the gap at rest is noisy. A gap is at Γ. It passes over one filled level for every 20 anions, and up to as many empty ones that are spread over fewer than ten atoms. The optical permittivity is from r²SCAN in VASP.", "check_against_measurements": {"summary": "Barriers for holes were compared with 18 photoemission values from three groups, mostly of simple oxides on GaN. A change of insulator within one group's values was 0.63 eV off, against 1.03 eV for predicting no change, but among the metal oxides alone it was hardly better than predicting no change. Barriers for electrons failed the same check (1.6 eV off, no better than no change), and oxynitrides, the interface's own dipole and the other properties are unchecked.", "properties": {"barrier for holes": {"bar": "missed, with an error in a change of 0.63 eV, where 0.5 was allowed and predicting no change gives 1.03", "least_change_taken_as_resolved": "0.65 eV"}}, "failed": {"barrier for electrons": "an error in a change of 1.63 eV, against a bar of 0.50 and 1.60 for predicting no change"}}, "caveats": ["The hybrid's gaps of these glasses can miss those of real films by about 2 eV either way. Silica's is 9.9 eV against a measured 8.9 (Afanas'ev and Stesmans, 2000), and MgO's barriers on GaN are 2.3 eV for holes and 0.1 for electrons, against a measured 1.2 and 2.8 (Supardan and colleagues, 2019)."], "caution": "Some of these results are doubtful; see the notes after them.", "quench_ps": 13.8, "partly_crystallised": false, "density_g_cm3": 5.166, "optical_permittivity_zz": 4.703, "gap_ev": {"r2scan": 3.539, "hse06": 4.458, "dielectric_dependent_pbe0": 4.898, "dielectric_dependent_pbe0_with_vibrations": 4.59}, "cations": {"Zr": {"anions_around": 6.559, "median_bond_angstrom": 2.141}}, "largest_force_left_ev_angstrom": 0.029, "structure_from_learned_potential": {"lattice_angstrom": [[10.979, 0.0, 0.0], [0.0, 10.979, 0.0], [0.0, 0.0, 10.979]], "sites_fractional": [["Zr", 0.0852, 0.5166, 0.1412], ["Zr", 0.2258, 0.1312, 0.6837], ["Zr", 0.7596, 0.6872, 0.7464], ["Zr", 0.6138, 0.7905, 0.1504], ["Zr", 0.3299, 0.7141, 0.0836], ["O", 0.6558, 0.6459, 0.0449], ["O", 0.7997, 0.7893, 0.6035], ["Zr", 0.8983, 0.1575, 0.7231], ["O", 0.2041, 0.2896, 0.3244], ["O", 0.6586, 0.8581, 0.8129], ["O", 0.4152, 0.5877, 0.9812], ["O", 0.1406, 0.1382, 0.0437], ["O", 0.961, 0.9023, 0.0127], ["Zr", 0.5721, 0.093, 0.1735], ["O", 0.174, 0.4877, 0.4662], ["O", 0.8608, 0.9714, 0.7341], ["O", 0.0831, 0.7677, 0.3149], ["O", 0.779, 0.3405, 0.376], ["Zr", 0.59, 0.4558, 0.7395], ["O", 0.9767, 0.6653, 0.1061], ["O", 0.9789, 0.2243, 0.2885], ["O", 0.2318, 0.6065, 0.221], ["Zr", 0.7983, 0.953, 0.9267], ["O", 0.3991, 0.3149, 0.5155], ["Zr", 0.144, 0.9754, 0.9381], ["N", 0.7832, 0.5084, 0.7061], ["Zr", 0.2892, 0.4748, 0.8959], ["Zr", 0.804, 0.3011, 0.2027], ["O", 0.354, 0.604, 0.5262], ["O", 0.7366, 0.2507, 0.7087], ["O", 0.8319, 0.7179, 0.9175], ["O", 0.6071, 0.3806, 0.5686], ["O", 0.1751, 0.3868, 0.0384], ["O", 0.5112, 0.2771, 0.7658], ["N", 0.026, 0.9995, 0.2761], ["Zr", 0.8018, 0.5284, 0.0004], ["Zr", 0.6521, 0.2326, 0.9026], ["O", 0.511, 0.1458, 0.371], ["O", 0.1895, 0.6235, 0.9742], ["O", 0.7834, 0.8093, 0.231], ["Zr", 0.4855, 0.9367, 0.8657], ["O", 0.1975, 0.8525, 0.0584], ["O", 0.6492, 0.2502, 0.0973], ["O", 0.9275, 0.3582, 0.0645], ["Zr", 0.5424, 0.1991, 0.6018], ["Zr", 0.2112, 0.6554, 0.4049], ["Zr", 0.2893, 0.4349, 0.6013], ["O", 0.476, 0.6728, 0.1958], ["Zr", 0.9555, 0.8358, 0.1977], ["O", 0.6677, 0.9547, 0.0577], ["O", 0.9649, 0.6837, 0.736], ["Zr", 0.9931, 0.8468, 0.6445], ["O", 0.1332, 0.9963, 0.6061], ["O", 0.0907, 0.8535, 0.8132], ["O", 0.9683, 0.3239, 0.7842], ["O", 0.4585, 0.8424, 0.0212], ["O", 0.7027, 0.0855, 0.5207], ["Zr", 0.1249, 0.9204, 0.4216], ["Zr", 0.3923, 0.285, 0.3253], ["O", 0.0662, 0.1145, 0.8174], ["N", 0.9249, 0.2133, 0.5374], ["N", 0.3685, 0.1642, 0.1709], ["O", 0.1708, 0.5, 0.7411], ["O", 0.5239, 0.9289, 0.2645], ["O", 0.5799, 0.6469, 0.6932], ["Zr", 0.873, 0.0949, 0.3968], ["Zr", 0.4408, 0.7344, 0.6184], ["Zr", 0.3484, 0.1999, 0.9906], ["O", 0.0113, 0.4646, 0.2893], ["O", 0.3847, 0.0837, 0.5871], ["O", 0.3866, 0.8261, 0.7592], ["O", 0.7297, 0.4673, 0.1596], ["O", 0.9798, 0.5261, 0.9147], ["N", 0.8133, 0.1336, 0.9124], ["O", 0.5125, 0.1083, 0.9703], ["O", 0.3053, 0.0418, 0.864], ["O", 0.2553, 0.0441, 0.363], ["O", 0.9382, 0.9437, 0.4881], ["Zr", 0.0494, 0.3423, 0.4286], ["Zr", 0.9847, 0.499, 0.7189], ["Zr", 0.7915, 0.3649, 0.5545], ["Zr", 0.5411, 0.4905, 0.0921], ["O", 0.3115, 0.8245, 0.4332], ["O", 0.1711, 0.2775, 0.5903], ["O", 0.748, 0.1175, 0.257], ["O", 0.5386, 0.8683, 0.5345], ["N", 0.6649, 0.4273, 0.9181], ["O", 0.1083, 0.7542, 0.5389], ["Zr", 0.1544, 0.1364, 0.2324], ["Zr", 0.0243, 0.713, 0.9245], ["O", 0.4249, 0.3642, 0.9895], ["Zr", 0.4261, 0.9764, 0.4164], ["O", 0.2361, 0.2825, 0.845], ["Zr", 0.6896, 0.9412, 0.6267], ["Zr", 0.0531, 0.2807, 0.9399], ["O", 0.9545, 0.4595, 0.5419], ["O", 0.4735, 0.4174, 0.2448], ["O", 0.4021, 0.4941, 0.7435], ["O", 0.5781, 0.0521, 0.7305]]}, "structure_after_r2scan": {"lattice_angstrom": [[10.87, 0.114, -0.055], [0.114, 11.287, -0.141], [-0.055, -0.141, 10.822]], "sites_fractional": [["Zr", 0.08, 0.5172, 0.1323], ["Zr", 0.2259, 0.1389, 0.6792], ["Zr", 0.753, 0.6873, 0.7419], ["Zr", 0.603, 0.7951, 0.1495], ["Zr", 0.3253, 0.7153, 0.0884], ["O", 0.6413, 0.6358, 0.0656], ["O", 0.8024, 0.7865, 0.6021], ["Zr", 0.8987, 0.1534, 0.7196], ["O", 0.2054, 0.2803, 0.329], ["O", 0.6611, 0.8606, 0.8054], ["O", 0.4109, 0.5722, 0.0075], ["O", 0.1429, 0.134, 0.0445], ["O", 0.956, 0.9002, 0.014], ["Zr", 0.577, 0.097, 0.1698], ["O", 0.1736, 0.4912, 0.4565], ["O", 0.8628, 0.9723, 0.7354], ["O", 0.0922, 0.7743, 0.3138], ["O", 0.7994, 0.3451, 0.376], ["Zr", 0.588, 0.4566, 0.7333], ["O", 0.9769, 0.6727, 0.1117], ["O", 0.9828, 0.2187, 0.2833], ["O", 0.2252, 0.6021, 0.218], ["Zr", 0.7973, 0.9598, 0.9264], ["O", 0.3992, 0.3204, 0.5189], ["Zr", 0.1476, 0.9726, 0.9328], ["N", 0.7807, 0.5091, 0.71], ["Zr", 0.291, 0.4705, 0.9005], ["Zr", 0.8113, 0.3016, 0.1979], ["O", 0.3523, 0.6051, 0.5318], ["O", 0.7376, 0.2517, 0.7087], ["O", 0.8191, 0.71, 0.9205], ["O", 0.6118, 0.3765, 0.5627], ["O", 0.1753, 0.3856, 0.0337], ["O", 0.5129, 0.2809, 0.7603], ["N", 0.0262, 0.9998, 0.2811], ["Zr", 0.7926, 0.5333, 0.0003], ["Zr", 0.6478, 0.2368, 0.8979], ["O", 0.5145, 0.1519, 0.3806], ["O", 0.1858, 0.6234, 0.9684], ["O", 0.7786, 0.8209, 0.229], ["Zr", 0.4915, 0.938, 0.8675], ["O", 0.1934, 0.8517, 0.0551], ["O", 0.6403, 0.2645, 0.1005], ["O", 0.9289, 0.3506, 0.058], ["Zr", 0.5473, 0.1986, 0.596], ["Zr", 0.2159, 0.6561, 0.4036], ["Zr", 0.2844, 0.4399, 0.5992], ["O", 0.4522, 0.7213, 0.222], ["Zr", 0.9533, 0.84, 0.2018], ["O", 0.6558, 0.9529, 0.0485], ["O", 0.9633, 0.6792, 0.7392], ["Zr", 0.9904, 0.8397, 0.644], ["O", 0.1365, 0.9978, 0.6084], ["O", 0.0862, 0.8501, 0.8137], ["O", 0.9647, 0.3203, 0.7846], ["O", 0.4567, 0.8298, 0.0088], ["O", 0.7101, 0.0849, 0.5191], ["Zr", 0.1294, 0.92, 0.4275], ["Zr", 0.3945, 0.2863, 0.3285], ["O", 0.0645, 0.1126, 0.8175], ["N", 0.9301, 0.2103, 0.5375], ["N", 0.3721, 0.1632, 0.1734], ["O", 0.168, 0.4891, 0.746], ["O", 0.5296, 0.9463, 0.2615], ["O", 0.5741, 0.6455, 0.6879], ["Zr", 0.8769, 0.0941, 0.3946], ["Zr", 0.4401, 0.7462, 0.6039], ["Zr", 0.346, 0.1959, 0.9903], ["O", 0.0074, 0.4576, 0.278], ["O", 0.3869, 0.0902, 0.5839], ["O", 0.3937, 0.8378, 0.7485], ["O", 0.7365, 0.4644, 0.161], ["O", 0.976, 0.5292, 0.9272], ["N", 0.8095, 0.1339, 0.9165], ["O", 0.5151, 0.1119, 0.9679], ["O", 0.3084, 0.0371, 0.8677], ["O", 0.2588, 0.0334, 0.3591], ["O", 0.9365, 0.9419, 0.49], ["Zr", 0.0464, 0.3459, 0.4205], ["Zr", 0.9804, 0.4954, 0.7314], ["Zr", 0.7974, 0.3608, 0.5584], ["Zr", 0.5466, 0.4633, 0.0925], ["O", 0.3199, 0.8269, 0.4491], ["O", 0.1729, 0.2804, 0.5868], ["O", 0.7519, 0.1241, 0.249], ["O", 0.5486, 0.8718, 0.5262], ["N", 0.6609, 0.4262, 0.9174], ["O", 0.1107, 0.7541, 0.539], ["Zr", 0.1563, 0.1303, 0.2349], ["Zr", 0.0199, 0.7157, 0.9288], ["O", 0.4257, 0.3529, 0.9856], ["Zr", 0.4307, 0.98, 0.4163], ["O", 0.2358, 0.2711, 0.8416], ["Zr", 0.6961, 0.9431, 0.6226], ["Zr", 0.0541, 0.2725, 0.9389], ["O", 0.9597, 0.4539, 0.5503], ["O", 0.4713, 0.419, 0.2511], ["O", 0.4001, 0.4903, 0.7487], ["O", 0.585, 0.0555, 0.7282]]}, "notes_on_the_results": {"known_limit": "Against 12 measured cases on GaN and SiC, ten of this method's conduction edges were within about 0.8 eV, as often high as low. MgO's was about 3 eV too low, and that of an oxide of Al and Ti 1.5 eV too high. So a change in the barrier for electrons between insulators was no better than predicting none. "}, "run_times": ["r²SCAN and HSE06 on the channel's crystal in our DFT code (8 atoms): 8 s on 16 vCPUs (Intel Xeon).", "melt, quench and vibrations of the glass with PET-MAD, 6 runs (99 atoms): 1,173 to 2,043 s each on 4 vCPUs (AMD EPYC, Intel Xeon).", "r²SCAN relaxation of the glass in our DFT code, 6 runs (99 atoms): 108 to 392 s each on 16 vCPUs (AMD EPYC).", "levels of the glass in our DFT code, once with HSE06 and twice with dielectric-dependent PBE0, 6 runs (99 atoms): 217 to 528 s each on 16 vCPUs (AMD EPYC, Intel Xeon).", "melt and quench of the insulator on the channel with PET-MAD, 10 runs (275 atoms): 702 to 2,005 s each on 16 vCPUs (AMD EPYC, Intel Xeon).", "r²SCAN relaxation of the stack in our DFT code, 10 runs (371 atoms): 228 to 626 s each on 16 vCPUs (AMD EPYC, Intel Xeon)."]}